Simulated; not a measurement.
{"formula": "Ir3Sn2Ge2", "space_group": "C2/m", "property": "Mössbauer parameters", "of": {"nucleus": "193Ir"}, "method": {"name": "r²SCAN", "program": "dft", "known_error": "These runs use's own PAW data, which differ from the ground state's."}, "notes": ["Spin–orbit coupling is left out, which can move the gradients at and beside Ir and Sn. In our tests it moved some heavy elements' by next to nothing, and Bi's in Bi₂Se₃ by over half."], "structure": {"cell": {"a": 12.589, "b": 3.782, "c": 6.224, "beta": 118.94}, "sites": [["Ir", "2a", 0, 0, 0], ["Ir", "4i", 0.2622, 0, 0.1938], ["Sn", "4i", 0.3606, 0, 0.6842], ["Ge", "4i", 0.1014, 0, 0.7415]], "relaxed_in": "r²SCAN", "starting_structure": "a calculated one from the Alexandria database"}, "values": {"sites": {"Ir1": {"isomer_shift_mm_per_s": -0.28, "quadrupole_splitting_mm_per_s": 2.44, "Vzz_1e21_V_per_m2": 14.9, "asymmetry": 0.62, "Vzz_axis": "along b"}, "Ir2": {"isomer_shift_mm_per_s": -0.33, "quadrupole_splitting_mm_per_s": 1.96, "Vzz_1e21_V_per_m2": 12.2, "asymmetry": 0.5, "Vzz_axis": "along b"}}, "mean_isomer_shift_mm_per_s": -0.31}, "ground_state": {"method": "r²SCAN", "program": "dft", "energy_above_hull_meV_per_atom": 110, "magnetic_order": "none"}, "notes_on_the_results": {"notes": ["The parameters are for atoms at rest. Velocities are for the γ ray of 73 keV. The splitting has the sign of eQVzz, for the ground level's tabulated quadrupole moment Q of +751 mb (Stone, IAEA, INDC(NDS)-0833, 2021). A site's number counts its element's sites in the structure's order.", "By Löwdin's projections in the DFT code, Ir1's d orbitals hold 8.19 electrons, and dxy + dx²−y² − (dxz + dyz)/2 − dz² is −0.15, with z along the axis of Vzz; Ir2's d orbitals hold 8.13 electrons, and dxy + dx²−y² − (dxz + dyz)/2 − dz² is −0.01, with z along the axis of Vzz. These counts move charge from anions to cations, so they compare only between sites with like neighbours, and to about 0.03 electron. A positive imbalance makes Vzz more positive, but uneven p orbitals, which aren't counted, often outweigh it.", "The isomer shift is against Ir metal, from the density at the nucleus by a straight line that is fitted to the measured shifts of 7 sites. So few sites make the known error itself unsure, and five of them are complex ions, which we calculated in salts of our own choice."]}, "run_times": {"this_property": ["r²SCAN single point with electric field gradients (7 atoms, 3,072 k-points): 30 s on 16 vCPUs (Intel Xeon).", "r²SCAN single point with electric field gradients on a coarser k-mesh as a check (7 atoms, 1,536 k-points): 2.7 min on 4 vCPUs (Intel Xeon).", "r²SCAN single point (7 atoms, 784 k-points): 8 s on 16 vCPUs (AMD EPYC).", "Together these used 21 vCPU-minutes."]}}